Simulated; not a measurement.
{"step": "Ta(CH3)2(NH)Cl2* → Ta(CH3)(NH)Cl2* + CH3*", "face": "ε-TaN(10-11)", "about": "Part of a network of reactions for the thermal atomic layer deposition of TaN on itself. The slab was cut from the crystal at rev-vdW-DF2's lattice (a = 5.210, c = 2.913 Å), and is 9.2 Å thick, with its lowest 58% of atoms held and N outermost. In rev-vdW-DF2 it had the lowest surface energy of 12 endings with the film's own formula, of 4 low-index faces that aren't polar, each in its smallest cell. In rev-vdW-DF2's tests of this slab with Cl, CO and an adatom, a finer k-mesh than the energies' moved an energy of adsorption by up to 0.02 eV (0.7%), a wider cell (where the site was the same) by 0.006 eV (0.3%), and more held layers by 0.03 eV (1.1%), where the percentages are of those energies' mean size. Vibrations are taken on a rigid slab, so by the reduced mass the stretch of a bond to one of its N, other than H's, can be a quarter or more too low. The film is taken to be this form of the crystal, though it may grow in another, or be amorphous.", "method": "Plane-wave PAW DFT in our DFT code. rev-vdW-DF2 made the structures and vibrations, from starts that learned potentials proposed, and r²SCAN+rVV10, optB88-vdW and RPBE are single points on those structures. optB88-vdW is close kin to rev-vdW-DF2, so their agreement shows little, and RPBE has no dispersion, so it binds large fragments too weakly. A star marks what is adsorbed. Each fragment is alone in its cell on a clean face, where a film that grows is crowded and rough. Energies are electronic, with no zero-point energy unless they say so. The slab is Ta48N48, with its lowest 56 atoms held, in a cell of 1.12 nm² by 27.5 Å, with a dipole correction. Its k-mesh is 2×2 shifted for structures and 3×3 shifted for energies, which are extrapolated from a Gaussian smearing of 0.2 eV. Each energy had a search for lower electronic states. rev-vdW-DF2's also tested for a magnet, and the other methods have spin only where it found one. Wavenumbers are with the slab held still, so by the reduced mass the stretch of a bond to one of its atoms is too low, by up to about half where that atom is much the lighter. Reactants and products are each at their lowest found, and apart, from runs that aren't among those timed here. Atoms count as bonded within 1.22 times the sum of their covalent radii plus 0.1 Å, and hollows of different stacking aren't told apart.", "search": "The learned potential PET-MAD began 36 scans and 80 guesses with the bonds half made, and refined the lowest, which it also tried at 24 other places. Another learned potential climbed from 32 copies of the lowest tops. DFT tried 3 of the lowest paths, and a lower one may exist. Moves between sites and conformers are taken to be faster than the step. One calculator jumped between all these structures, which is the likely cause of any warning on its trajectory's energy.", "known_errors": ["Against 15 barriers of small molecules on Ru, Rh, Ir and NiAl, derived from measurements (three are those of functionals that match molecular beams, one of them RPBE), the mean absolute error was 0.41 eV (46% of the mean size) in rev-vdW-DF2, 0.50 (55%) in r²SCAN+rVV10, 0.35 (39%) in optB88-vdW and 0.16 (18%) in RPBE. On average rev-vdW-DF2 put the 7 from the gas 0.56 eV (77%) too low, the 5 splittings on the surface 0.29 eV (31%) too low and the 3 recombinations 0.28 eV (22%) too high. In rev-vdW-DF2, 29 differences between them of over 0.2 eV (0.87 on average) were 58% off, and 86% had the right sign. So rev-vdW-DF2 missed our pass mark (0.2 eV and 25%, with differences under 50% off and 85% right in sign). RPBE met it. Trends between faces are barely tested. No measured case had a halogen, a precursor or a large ligand, or was on Mo or a silicide.", "In all 26 whole reactions that were checked against tabulated enthalpies (of metal halides, carbonyls and RuO₄), all four methods put the way from the gaseous precursor to the film too far uphill, by a mean 1.6 to 1.9 eV a molecule (47% to 57% of the mean size). Their spread doesn't show this error, and how it's shared among the steps is unknown.", "A random 162 steps were searched again on PET-MAD alone, about three times as hard and from another seed. In rev-vdW-DF2 its top was over 0.1 eV lower (about 14% of a typical barrier) in 24, and that much higher in 11. Only 10 of the lower ones were converged saddles that lead to the products, and those were at most 0.5 eV lower.", "As a test of the program alone, VASP made r²SCAN+rVV10 single points on the same structures for 1099 steps of smaller fragments without spin. Its barriers differed from our DFT code's by a mean 0.004 eV (0.6% of their mean size), and by at most 0.03."], "outcome": "The top is a saddle that was converged on DFT's forces, with a negative curvature along its mode. DFT relaxations from its two sides gave the structures before and after it. Those could stop at 0.05 eV/Å, so either may be a shelf and no true minimum.", "top_above_the_reactants_eV": {"rev-vdW-DF2": 0.71, "r²SCAN+rVV10": 0.76, "optB88-vdW": 0.72, "RPBE": 0.78, "range": "0.07 eV, 9% of their mean size (0.05 eV without RPBE)"}, "reaction_energy_eV": {"rev-vdW-DF2": -1.18, "r²SCAN+rVV10": -1.21, "optB88-vdW": -1.25, "RPBE": -1.48, "range": "0.30 eV, 23% of their mean size (0.07 eV without RPBE)", "signs": "agree"}, "rates": {"about": "By transition-state theory, at kT/h over the highest in free energy of the top and the two sides, with no tunnelling, diffusion or count of equivalent paths. Where two fragments meet, a constant is per site, and is to be multiplied by both coverages. The adsorbate's atoms vibrate harmonically on a rigid slab, with imaginary modes and those under 50 cm⁻¹ raised to that, which understates the entropy of what is loosely bound.", "°C": [200, 300, 400], "forward": {"rev-vdW-DF2_zero_point_change_to_the_top_eV": -0.05, "rev-vdW-DF2_prefactor_over_the_top_at_300_°C_per_s": "1.4e+13", "log10_rate_constant_per_s": {"rev-vdW-DF2": [6.1, 7.4, 8.3], "r²SCAN+rVV10": [5.5, 6.9, 7.9], "optB88-vdW": [6.0, 7.3, 8.2], "RPBE": [5.3, 6.7, 7.7], "range": [0.8, 0.7, 0.6], "range_without_RPBE": [0.6, 0.5, 0.4]}}, "backward": {"rev-vdW-DF2_zero_point_change_to_the_top_eV": -0.02, "rev-vdW-DF2_prefactor_over_the_top_at_300_°C_per_s": "2.3e+12", "log10_rate_constant_per_s": {"rev-vdW-DF2": [-7.5, -4.0, -1.6], "r²SCAN+rVV10": [-8.4, -4.7, -2.2], "optB88-vdW": [-8.3, -4.7, -2.1], "RPBE": [-11.5, -7.3, -4.4], "range": [4.0, 3.3, 2.8], "range_without_RPBE": [0.9, 0.7, 0.6]}}}, "in_rev-vdW-DF2": {"apart": {"Ta(CH3)2(NH)Cl2*": "Ta to 1 N and 2 Ta; Cl to 1 Ta (×2); N to 2 Ta", "Ta(CH3)(NH)Cl2*": "Ta to 1 N and 4 Ta; Cl to 1 Ta; N to 2 Ta", "CH3*": "C to 1 Ta"}, "along_the_path": {"before": {"eV_against_the_top_on_the_structures_mesh": -0.71, "parting_Ta1–C6_Å": 2.2, "bonded": "Ta to 1 N and 2 Ta; Cl to 1 Ta (×2); N to 2 Ta"}, "top": {"eV_against_the_top_on_the_structures_mesh": 0.0, "parting_Ta1–C6_Å": 2.76, "bonded": "Ta to 1 N and 2 Ta; C to 1 Ta; Cl to 1 Ta (×2); N to 2 Ta"}, "after": {"eV_against_the_top_on_the_structures_mesh": -1.24, "parting_Ta1–C6_Å": 4.34, "bonded": "Ta to 1 N and 3 Ta; C to 1 Ta; Cl to 1 Ta (×2); N to 2 Ta"}}, "at_the_top": {"bonds_to_the_slab_Å": {"Ta1–N(s)": [2.03], "Ta1–Ta(s)": [2.96, 3.06], "C6–Ta(s)": [2.68], "Cl10–Ta(s)": [2.49], "Cl11–Ta(s)": [2.59], "N12–Ta(s)": [2.14, 2.25]}, "own_bonds_Å": {"Ta1–C2": 2.18, "Ta1–C6": 2.76, "Ta1–Cl10": 2.5, "Ta1–Cl11": 2.62, "Ta1–N12": 2.0}, "bader_charge_e": -1.09, "bader_charges_e": {"Ta1": 2.11, "C2": -0.46, "C6": -0.52, "Cl10": -0.61, "Cl11": -0.62, "N12": -1.41}, "work_function_eV": {"clean": 4.28, "with_it": 4.45}, "d_band_centre_of_the_bonded_atoms_when_clean_eV": 0.88, "largest_move_of_a_slab_atom_Å": 0.18, "wavenumbers_cm-1": "498i 66 78 91 106 148 152 163 167 178 194 216 223 231 283 315 390 402 408 487 508 604 660 686 741 789 919 1151 1228 1344 1368 1377 2903 2969 2980 2992 3144 3180 3187", "structure_Å": "Ta1 0.00 0.00 1.59; C2 0.26 0.01 3.76; H3 0.65 1.00 4.07; H4 1.02 -0.73 4.07; H5 -0.67 -0.19 4.32; C6 2.72 0.45 1.71; H7 2.77 1.54 1.82; H8 2.37 -0.01 0.79; H9 3.14 -0.17 2.50; Cl10 -1.24 -2.15 1.95; Cl11 -2.49 0.80 1.76; N12 -0.03 1.76 0.65; H13 0.80 2.21 1.07; Ta(s) 0.33 0.66 -1.27; Ta(s) -0.94 -1.99 -0.52; N(s) 0.82 -1.03 0.05; Ta(s) 4.35 0.67 -0.41; Ta(s) -3.15 0.58 -0.73; Ta(s) -0.98 3.30 -0.51"}}, "run_times": ["a search for a fragment's poses with the learned potential PET-MAD (109 atoms): 1,064 s on 16 vCPUs (Intel Xeon).", "a search for a step's saddles with the learned potential PET-MAD (109 atoms): 5,636 s on 16 vCPUs (Intel Xeon).", "rev-vdW-DF2 search for a saddle and its ends in our DFT code, with the learned potential PET-MAD choosing the steps, 2 runs (109 atoms): 1,034 to 3,473 s each on 16 vCPUs (Intel Xeon).", "rev-vdW-DF2 relaxation of a slab in our DFT code (96 atoms): 72 s on 16 vCPUs (AMD EPYC).", "rev-vdW-DF2 single point on a slab in our DFT code, with a search for lower electronic states, 3 runs (96 to 109 atoms): 88 to 822 s each on 16 vCPUs (AMD EPYC, Intel Xeon).", "r²SCAN+rVV10 single point on a slab in our DFT code, with a search for lower electronic states, 2 runs (96 to 109 atoms): 280 to 780 s each on 16 vCPUs (AMD EPYC, Intel Xeon).", "optB88-vdW single point on a slab in our DFT code, with a search for lower electronic states, 2 runs (96 to 109 atoms): 127 to 170 s each on 16 vCPUs (Intel Xeon).", "RPBE single point on a slab in our DFT code, with a search for lower electronic states, 2 runs (96 to 109 atoms): 103 to 109 s each on 16 vCPUs (AMD EPYC, Intel Xeon).", "searches for saddles and their ends with a learned potential, and not DFT (109 atoms): 56 s on one shared H100.", "rev-vdW-DF2 force constants of an adsorbate by finite differences in our DFT code, 3 runs (109 atoms): 776 to 1,544 s each on 16 vCPUs (AMD EPYC, Intel Xeon)."]}